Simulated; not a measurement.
{"formula": "Ca4Pd2Pt", "space_group": "R-3m", "property": "optical response and colour of a metal", "method": {"name": "r²SCAN", "program": "dft", "known_error": "In our tests on 21 metals, its reflectance near 633 nm missed the measured one by 4 percentage points in the median, but by 19 to 28 in copper, TiN and AuAl₂, and in an earlier test by 38 in VN."}, "notes": ["The spectrum is that of independent particles, without local fields or spin–orbit coupling. The free electrons' damping isn't calculated, but taken as 0.1 eV. The transitions between bands are smeared by 0.1 eV, and their lifetimes, which would smooth peaks and dips, are left out.", "A reflectance is a flat surface's at normal incidence, and the colour is that of its mirror reflection in daylight. They and ε are means over polarisations. The film is free-standing and has that mean ε, and the sunlight is AM1.5G. The sphere is far smaller than the wavelength, and a value for a range is a mean over photon energy. The dip is the lowest clear local minimum from 390 to 750 nm, and its place is only rough.", "The lowest plasmon is taken as the first energy at which ε₁ rises through zero with an ε₂ under 2, or under 5 if that zero is sharp. The strongest peak of energy loss can lie far higher. Over 8 eV ε₁ often grazes zero, so the plasmon can be many eV wide, and another zero could have counted. Its energy hasn't been tested against measurement."], "structure": {"cell": {"a": 4.937, "c": 24.362}, "sites": [["Ca", "6c", 0, 0, 0.1233], ["Ca", "6c", 0, 0, 0.3734], ["Pd", "6c", 0, 0, 0.2511], ["Pt", "3a", 0, 0, 0]], "relaxed_in": "r²SCAN", "starting_structure": "a calculated one from the Alexandria database"}, "values": {"unscreened_plasma_energy_of_free_electrons_eV": 3.24, "polarisation_of_plasmon_and_onset": "none, as they are those of the mean ε", "lowest_plasmon_eV": 9.79, "interband_onset_eV": null, "reflectance_percent": {"450 nm": 53, "550 nm": 60, "633 nm": 58, "650 nm": 57}, "permittivity_at_633_nm": {"ε1": -5.5, "ε2": 15}, "dip_in_reflectance": {"wavelength_nm": 720, "reflectance_percent": 55}, "interband_ε2": {"0.5 eV": 42, "0.75 eV": 61, "1 eV": 34, "1.25 eV": 17, "1.5 eV": 17, "2 eV": 15, "3 eV": 5.9, "5 eV": 4.5}, "plasmonic_quality_−ε1/ε2_at_633_nm": 0.36, "colour_CIELAB": {"L*": 81, "a*": -2, "b*": 5, "C*": 6}, "sunlight_absorbed_by_an_opaque_piece_percent": 40, "daylight_through_a_10_nm_film_percent": 35, "width_of_hyperbolic_range_eV": 0.0, "absorption_of_a_small_sphere_in_water_um2_per_um3": {"400 to 700 nm": 30, "700 to 1350 nm": 7.1}, "mean_interband_ε2_from_800_to_2500_nm": 35}, "ground_state": {"method": "r²SCAN", "program": "dft", "energy_above_hull_meV_per_atom": 53, "magnetic_order": "none"}, "notes_on_the_results": {"notes": ["The free electrons' plasma energy is 3.24 eV (3.2 across c and 3.3 along c). The mean ε₁ first rises through zero at 0.50 eV, but with an ε₂ of 50 that is too damped to count as a plasmon. The lowest zero that is sharp, or has little loss, is the plasmon at 9.79 eV.", "Up to 8 eV, the mean ε₂ of the transitions between bands has local peaks of 61 at 0.8 eV and 5.8 at 5.9 eV. It is already over 1 at 0.3 eV, the lowest energy that is looked at, so no onset is given. A clear window, in which it stays under 1 just above the plasmon, is looked for only where the plasmon lies under 5 eV.", "At 633 nm, depending on the polarisation, it reflects 57% across c and 59% along c, a contrast of 2 points.", "Between 0.5 and 5 eV, a small sphere of it in water absorbs with its most prominent peak at 3.52 eV, where its cross-section for each volume is 82 μm² per μm³ and ε is −2.2 + 3.5i for the polarisation that absorbs most. The sphere's plasmon needs ε₁ near −3.5 and a small ε₂.", "From 4.26 eV to 4.38 eV, ε₁ is negative for one polarisation and positive for another, and that is the widest of several such stretches. But to count as hyperbolic it has to be larger in size than ε₂ in both, and no such range is 0.05 eV wide. Within that stretch it comes nearest at 4.31 eV, where ε is −0.23 + 3.3i across c and 0.20 + 3.0i along c."]}, "run_times": {"this_property": ["r²SCAN single point with independent-particle optics (7 atoms, 392 k-points, 132 bands, k·p interpolation between the k-points): 70 s on 4 vCPUs (AMD EPYC)."]}}